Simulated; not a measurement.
{"formula": "NbPd9Bi2", "space_group": "P4/mmm", "property": "orbital make-up of the electronic states", "method": {"name": "r²SCAN, with Löwdin's projections of the states", "program": "our DFT code", "known_error": "In our tests on 61 crystals, our DFT code and VASP agreed within 0.05 eV on a centre and 1 point on a share nine times in ten, but another choice of orbitals often changes a share by 10 to 60% of itself, and typically moves a centre by 0.1 eV, or by 0.3 for an early metal's d and 0.7 for a metal's p."}, "notes": ["Our DFT code projects the states on free atoms' orbitals, made orthogonal by Löwdin's method, and our own script averages over energy, so counts and shares are approximate.", "A shell's centre is the mean energy of the middle 80% of its filled states, over all its element's atoms, and its marks are the means around their 10% and 90% points. Its count includes its share of the bonds, so a formally empty shell has one too.", "Energies are from the Fermi level, and states are counted down to −12 eV, or −17 for Nb 4d, Bi 6s and Bi 6p. A shell may have gaps between its marks, so its centre is a mean and needn't be a level. Weight in a distant band can pull a mark far out, and the centre too.", "Densities of states are of both spins, and are converged to about 5%, except beside narrow peaks and in dips. Those at the Fermi level are averaged over about 0.1 eV, so beside a steep edge they take in its tail.", "The rest of the states lies in shells that aren't named, such as most elements' outer s, or in no orbital, as between the atoms. Most metals' empty p shells aren't projected on, so their neighbours' counts and shares take in part of that weight.", "These states are calculated without spin–orbit coupling, which would split Bi 6p."], "structure": {"cell": {"a": 3.999, "c": 12.567}, "sites": [["Nb", "1a", 0, 0, 0], ["Pd", "1c", 0.5, 0.5, 0], ["Pd", "2e", 0, 0.5, 0.5], ["Pd", "2h", 0.5, 0.5, 0.3131], ["Pd", "4i", 0, 0.5, 0.1487], ["Bi", "2g", 0, 0, 0.3365]], "relaxed_in": "r²SCAN", "starting_structure": "a calculated one from the Alexandria database"}, "values": {"filled_shells": {"Nb 4d": {"electrons_per_atom": 3.9, "centre_eV": -3.52, "lower_mark_eV": -5.5, "upper_mark_eV": -0.8}, "Pd 4d": {"electrons_per_atom": 9.3, "centre_eV": -3.08, "lower_mark_eV": -5.0, "upper_mark_eV": -1.3}, "Bi 6s": {"electrons_per_atom": 1.7, "centre_eV": -11.42, "lower_mark_eV": -12.6, "upper_mark_eV": -3.6}, "Bi 6p": {"electrons_per_atom": 3.1, "centre_eV": -4.22, "lower_mark_eV": -6.1, "upper_mark_eV": -0.5}}, "states_at_the_fermi_level_per_eV_per_atom": 0.56, "mean_states_per_eV_per_atom_in_ranges_from_the_fermi_level": {"−1.5 to 0 eV": 0.7, "−0.3 to 0 eV": 0.57, "0 to 0.3 eV": 0.49, "0 to 1.5 eV": 0.63}, "shares_at_the_fermi_level_percent": {"Pd 4d": 51, "Bi 6p": 26, "Nb 4d": 12, "Bi 6s": 2, "the rest": 9}, "states_at_the_fermi_level_per_eV_per_atom_of_its_element": {"Nb 4d": 0.84, "Pd 4d": 0.38, "Bi 6s": 0.052, "Bi 6p": 0.87}}, "ground_state": {"method": "r²SCAN", "program": "our DFT code", "energy_above_hull_meV_per_atom": 35, "magnetic_order": "none"}, "notes_on_the_results": {"notes": ["Within 1.5 eV of the Fermi level the density of states, per eV and atom and averaged over about 0.1 eV, is highest (1.07) at the lower end of that range. Within 1.5 eV of the Fermi level it is lowest (0.27) at −0.45 eV."]}, "run_times": {"this_property": ["Our DFT code, r²SCAN single point with density of states (12 atoms, 243 k-points, 1,734-point k-mesh for the density of states): 37 s on 16 vCPUs (Intel Xeon)."]}}